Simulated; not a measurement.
{"case": "Co in place of Ni at the interface of NiSi(010) on Si(001)", "method": "The results below are calculated by density functional theory, and not measured. Each follows the name of its functional. The learned potential PET-MAD relaxed 172 starting structures. From its lowest, r²SCAN in our DFT code (PAW, 500 eV, Gaussian smearing of 0.1 eV) relaxed 12 to 0.02 eV/Å on a shifted 3×3 k-mesh, and gave the listed sites' values on 6×6. The slab has a dipole correction. Its two ends are held, at the distance that PET-MAD's relaxation or else the clean cell gave, unless r²SCAN's stress across it was over 0.3 GPa and so reset that. HSE06, also in our DFT code, ran on the whole cell at r²SCAN's structures. Its value is its difference from r²SCAN on 4×4, added to r²SCAN's. Taking that on 3×3 instead moves the energies and shifts that are given by up to 0.01 eV. For 3 of HSE06's sites our DFT code warned that a state with a gap or unpaired electrons might lie lower, which wasn't pursued. Band edges are the bulk crystal's in the same functional, placed in the cell by the potential at its atoms. For the lower density, only each region's lowest site, and any undistorted rival of a distorted one, were relaxed again by r²SCAN in a wider cell, with spin where they had it and values on 3×3. The meshes leave a change of under about 0.03 eV between the densities unresolved. A site has spin only where a moment is given. Nothing has spin–orbit coupling.", "check_against_measurements": "This method failed its check against measurements: r²SCAN missed 14 segregation and partition energies at silicides and germanides by 0.46 eV (root mean square), against 0.28 eV for guessing zero, though nearly all of those rest on one study each and about half weren't at equilibrium. Its shifts at the lowest site missed 22 measured changes in the effective barrier, mostly at unknown densities of dopant, by 0.26 eV, against 0.29 eV for guessing no change, and had the right sign for only 11 of the 15 that were 0.1 eV or more. No measurement tested the segregation energy from the semiconductor's interior, which site is lowest, the barriers themselves, or any value in HSE06 or at the lower density.", "numerical_checks": "In 24 cases at contacts, r²SCAN single points in VASP came within 0.08 eV of our DFT code's for one segregation energy each and any shift, and a finer k-mesh moved those by up to 0.04 eV. A longer search found no lower site for that energy but for a form of Se in Si that only a dense sheet can take. A slab thinner by a fifth moved four dopants' energies at one contact by up to 0.07 eV from the semiconductor's interior and 0.13 eV from the metal's.", "limits": "This is one ordered interface at 0 K, with one dopant atom in each cell. It has no steps, dislocations, vacancies, clusters or second phases, which can dominate a real sample, and nothing tests whether so much of the dopant would dissolve.", "interface": "Calculated figures here are r²SCAN's, unless another method is named. NiSi (MnP type, space group Pnma, with a = 5.11, b = 3.35 and c = 5.57 Å before straining) is laid with its (010) face on Si(001), and its [0 0 1] direction along the semiconductor's [1 0 0]. The semiconductor has r²SCAN's own lattice, and the contact is strained to fit it, by −2.2% along that direction and +6.6% across it. This orientation was picked because it fits a small cell, and needn't be the one in which a real film grows. The Si ends in a plane of 4 Si. The next plane has 2 Si, and the one over it 4 Ni and 4 Si. At the interface, 2 Si lie off the contact's own sites, and are counted with it. The bonds from the semiconductor to the contact, up to 1.2 times the sum of the covalent radii, are 6 Si–Ni of 2.38 to 2.42 Å and 4 Si–Si of 2.37 to 2.39 Å. The slab has 29 Å of the semiconductor under 16 Å of the contact. The contact's far face is held on the strained crystal's sites, and is bare. Hydrogen closes every bond of the semiconductor's far face. The learned potential PET-MAD searched over where each crystal ends and how the two lie, with single atoms of Ni and Si added or removed, and r²SCAN relaxed 10 of its lowest structures. The lowest of those was taken. Short anneals with that potential then found no lower arrangement of the same atoms. The search may have missed a lower structure, and kept only abrupt ones, so any mixing or further reaction of the two crystals is left out. The structure wasn't compared with a measured one.", "definitions": "The segregation energy is that of the cell with Co on the lowest site found at the interface, less that with it on the lowest found in one side's interior, both in place of Ni. It is negative where the dopant prefers the interface, which reaches from about 3.8 Å under the boundary to 4.1 Å over it. The boundary is the height at which Si, below, meets NiSi. The energies in sites count from that lowest site at the interface. Every cell is neutral and has one dopant, so in an interior too the dopants form a sheet. Its carriers can pass to the other side, 1 to 2 nm away, so that reference isn't a bulk crystal's at a set Fermi level. The shift is the doped cell's barrier for electrons less the clean cell's, from the electrostatic potential at the deep atoms of each side, so that it includes any band bending in the first 1 to 2 nm. The barrier for holes changes by as much the other way. A barrier lies between the Fermi level and a band edge of bulk Si, and is negative where the Fermi level is in that band. Co was also tried in place of Si or as an interstitial, with DFT only where the potential put that near the lowest. Sites that replace different atoms are compared at the chemical potentials that the crystals Si and NiSi set.", "dopant_density_in_1e14_per_cm2": 1.69, "segregation_energy_eV": {"from the interior of NiSi": {"r2SCAN": -0.09, "HSE06": -0.09}}, "electron_barrier_shift_eV": {"r2SCAN": 0.01, "HSE06": 0.01}, "lowest_site_at_the_interface": {"relaxed_in": "r2SCAN", "place": "the third atomic layer of NiSi", "sort": "in place of Ni", "height_over_the_boundary_A": 3.2, "neighbours": "6 Si at 2.22 to 2.39 Å and 4 Ni at 2.62 to 2.82 Å", "replaces_atom": 89}, "barriers_eV": {"r2SCAN": {"clean": {"for electrons": 0.51, "for holes": 0.27}, "doped": {"for electrons": 0.52, "for holes": 0.26}}, "HSE06": {"clean": {"for electrons": 0.69, "for holes": 0.46}, "doped": {"for electrons": 0.7, "for holes": 0.45}}}, "at_a_lower_density_in_r2SCAN": {"dopant_density_in_1e14_per_cm2": 0.84, "segregation_energy_eV": {"from the interior of NiSi": -0.08}, "electron_barrier_shift_eV": 0.0, "neighbours_at_the_interface": "6 Si at 2.22 to 2.39 Å and 4 Ni at 2.62 to 2.81 Å"}, "over_all_sorts_of_site_in_r2SCAN": {"lowest_sort": {"at the interface": "in place of Ni", "inside Si": "as an interstitial", "inside NiSi": "in place of Ni"}, "segregation_energy_eV": {"from the interior of Si": -2.57, "from the interior of NiSi": -0.09}, "electron_barrier_shift_eV": 0.01}, "sites": [{"relaxed_in": "r2SCAN", "place": "the interior of Si", "sort": "as an interstitial", "height_over_the_boundary_A": -14.7, "neighbours": "6 Si at 2.32 to 2.33 Å", "moment_muB": {"r2SCAN": 1.1}, "counts_as_the_interface": false, "energy_eV": {"r2SCAN": 2.57}, "raises_the_upper_ends_levels_against_the_lowers_by_eV": {"r2SCAN": 0.22}}, {"relaxed_in": "r2SCAN", "place": "the second atomic layer of NiSi", "sort": "in place of Ni", "height_over_the_boundary_A": 1.4, "neighbours": "6 Si at 2.19 to 2.45 Å and 2 Ni at 2.75 to 2.78 Å", "replaces_atom": 87, "counts_as_the_interface": true, "energy_eV": {"r2SCAN": 0.06, "HSE06": 0.04}, "electron_barrier_shift_eV": {"r2SCAN": 0.05, "HSE06": 0.06}}, {"relaxed_in": "r2SCAN", "place": "the second atomic layer of NiSi", "sort": "in place of Ni", "height_over_the_boundary_A": 1.7, "neighbours": "6 Si at 2.23 to 2.39 Å and 2 Ni at 2.57 to 2.81 Å", "replaces_atom": 90, "counts_as_the_interface": true, "energy_eV": {"r2SCAN": 0.24}, "electron_barrier_shift_eV": {"r2SCAN": 0.05}}, {"relaxed_in": "r2SCAN", "place": "the third atomic layer of NiSi", "sort": "in place of Ni", "height_over_the_boundary_A": 3.2, "neighbours": "6 Si at 2.27 to 2.40 Å and 4 Ni at 2.56 to 2.82 Å", "replaces_atom": 88, "counts_as_the_interface": true, "energy_eV": {"r2SCAN": 0.17}, "electron_barrier_shift_eV": {"r2SCAN": 0.01}}, {"relaxed_in": "r2SCAN", "place": "the third atomic layer of NiSi", "sort": "in place of Ni", "height_over_the_boundary_A": 3.2, "neighbours": "6 Si at 2.22 to 2.39 Å and 4 Ni at 2.62 to 2.82 Å", "replaces_atom": 89, "counts_as_the_interface": true, "energy_eV": {"r2SCAN": 0.0, "HSE06": 0.0}, "electron_barrier_shift_eV": {"r2SCAN": 0.01, "HSE06": 0.01}}, {"relaxed_in": "r2SCAN", "place": "the interior of NiSi", "sort": "in place of Ni", "height_over_the_boundary_A": 8.1, "neighbours": "6 Si at 2.26 to 2.41 Å and 4 Ni at 2.59 to 2.82 Å", "replaces_atom": 131, "counts_as_the_interface": false, "energy_eV": {"r2SCAN": 0.13}}, {"relaxed_in": "r2SCAN", "place": "the interior of NiSi", "sort": "in place of Ni", "height_over_the_boundary_A": 8.1, "neighbours": "6 Si at 2.24 to 2.39 Å and 4 Ni at 2.62 to 2.82 Å", "replaces_atom": 134, "counts_as_the_interface": false, "energy_eV": {"r2SCAN": 0.09, "HSE06": 0.09}}], "change_in_an_electrons_potential_energy": {"about": "In r²SCAN, with the dopant on that lowest site: the median over the other atoms in slices of 4 Å, against the deep atoms of Si.", "height_over_the_boundary_A": [-29, -26, -22, -18, -14, -10, -6, -2, 2, 6, 10, 14, 16], "eV": [0.0, 0.0, 0.0, 0.0, 0.0, 0.0, 0.0, 0.0, 0.01, 0.0, -0.01, -0.01, -0.01]}, "structures": {"about": "Cartesian positions in Å, both relaxed in r²SCAN. The doped one has the lowest site at the interface, and began from PET-MAD's relaxed structure. Atoms count from 1.", "cell": [[7.6993, 0.0, 0.0], [0.0, 7.6993, 0.0], [0.0, 0.0, 59.3897]], "boundary_z": 36.74, "held_atoms": [1, 2, 9, 10, 17, 18, 25, 26, 33, 34, 35, 36, 37, 38, 39, 40, 147, 148, 149, 150, 151, 152, 153, 154, 171, 172, 173, 174, 175, 176, 177, 178], "clean": ["Si 3.556 3.858 7.799", "Si 3.904 5.784 9.083", "Si 5.825 1.932 10.444", "Si 5.786 3.856 11.804", "Si 0.011 0.006 13.166", "Si 0.012 1.930 14.528", "Si 1.937 5.778 15.891", "Si 1.935 0.003 17.253", "Si 3.557 0.009 7.796", "Si 3.905 1.933 9.083", "Si 5.825 5.782 10.444", "Si 5.786 0.007 11.805", "Si 0.011 3.855 13.166", "Si 0.012 5.779 14.528", "Si 1.937 1.929 15.890", "Si 1.935 3.853 17.253", "Si 7.407 3.858 7.796", "Si 0.055 5.782 9.083", "Si 1.975 1.932 10.444", "Si 1.937 3.856 11.805", "Si 3.861 0.006 13.166", "Si 3.862 1.930 14.528", "Si 5.786 5.778 15.890", "Si 5.784 0.003 17.253", "Si 7.406 0.008 7.799", "Si 0.055 1.934 9.083", "Si 1.975 5.782 10.444", "Si 1.936 0.007 11.805", "Si 3.861 3.855 13.166", "Si 3.862 5.780 14.528", "Si 5.786 1.929 15.891", "Si 5.784 3.853 17.253", "H 2.082 3.857 7.602", "H 4.118 3.859 6.424", "H 2.084 0.009 7.591", "H 4.127 0.008 6.425", "H 0.279 3.859 6.425", "H 5.935 3.858 7.588", "H 5.932 0.008 7.600", "H 0.270 0.008 6.425", "Si 3.859 3.852 18.615", "Si 3.857 5.776 19.977", "Si 5.782 1.925 21.340", "Si 5.781 3.850 22.701", "Si 0.006 -0.002 24.063", "Si 0.001 1.922 25.426", "Si 1.928 5.769 26.794", "Si 1.928 0.003 28.147", "Si 3.855 3.844 29.509", "Si 3.859 0.002 18.615", "Si 3.858 1.926 19.977", "Si 5.782 5.775 21.338", "Si 5.780 -0.001 22.702", "Si 0.005 3.848 24.064", "Si 0.007 5.772 25.425", "Si 1.929 1.922 26.781", "Si 1.926 3.838 28.152", "Si 3.848 -0.007 29.513", "Si 0.009 3.852 18.615", "Si 0.008 5.776 19.977", "Si 1.932 1.925 21.338", "Si 1.931 3.848 22.702", "Si 3.855 -0.002 24.064", "Si 3.857 1.923 25.425", "Si 5.779 5.772 26.781", "Si 5.776 7.688 28.152", "Si -0.002 3.842 29.513", "Si 0.010 0.002 18.615", "Si 0.008 1.926 19.977", "Si 1.932 5.774 21.340", "Si 1.931 0.001 22.701", "Si 3.856 3.848 24.063", "Si 3.851 5.772 25.426", "Si 5.778 1.919 26.794", "Si 5.778 3.852 28.147", "Si 0.005 -0.005 29.509", "Si 3.829 5.765 30.875", "Si 5.771 1.904 32.279", "Si 5.777 3.892 33.576", "Si 0.016 0.007 34.948", "Si 7.343 1.905 36.366", "Si 3.870 1.921 30.871", "Si 5.776 5.771 32.189", "Si 5.762 7.633 33.616", "Si 7.671 3.826 34.983", "Si 0.278 5.784 36.328", "Ni 5.711 1.511 38.063", "Ni 5.641 5.404 40.013", "Ni 7.067 2.993 39.952", "Ni 7.149 6.713 38.418", "Si 4.907 7.123 38.496", "Si 7.265 0.743 39.878", "Si 0.269 5.192 39.936", "Si 5.413 3.681 38.493", "Ni 5.702 1.501 41.604", "Ni 5.645 5.414 43.167", "Ni 7.077 2.988 43.218", "Ni 7.123 6.811 41.546", "Si 4.842 7.041 41.595", "Si 7.313 0.703 43.198", "Si 0.212 5.178 43.202", "Si 5.453 3.766 41.587", "Si 5.757 5.413 37.058", "Si 7.679 1.916 30.875", "Si 1.922 5.754 32.279", "Si 1.927 0.042 33.577", "Si 3.866 3.857 34.947", "Si 3.494 5.755 36.365", "Si 0.021 5.770 30.871", "Si 1.927 1.921 32.189", "Si 1.912 3.784 33.616", "Si 3.821 7.676 34.983", "Si 4.127 1.934 36.328", "Ni 1.861 5.361 38.063", "Ni 1.791 1.555 40.013", "Ni 3.217 6.843 39.952", "Ni 3.299 2.863 38.418", "Si 1.058 3.274 38.496", "Si 3.416 4.592 39.878", "Si 4.119 1.342 39.936", "Si 1.563 7.531 38.493", "Ni 1.852 5.351 41.604", "Ni 1.795 1.564 43.167", "Ni 3.227 6.838 43.218", "Ni 3.274 2.961 41.546", "Si 0.992 3.191 41.595", "Si 3.464 4.552 43.198", "Si 4.061 1.329 43.202", "Si 1.604 7.615 41.587", "Si 1.907 1.563 37.058", "Ni 1.836 5.368 44.813", "Ni 1.794 1.559 46.457", "Ni 3.224 6.838 46.417", "Ni 3.272 2.939 44.824", "Si 1.011 3.174 44.820", "Si 3.465 4.565 46.432", "Si 4.068 1.321 46.430", "Si 1.603 7.654 44.816", "Ni 1.843 5.353 48.039", "Ni 1.795 1.554 49.633", "Ni 3.222 6.834 49.646", "Ni 3.274 2.944 48.051", "Si 0.991 3.185 48.040", "Si 3.461 4.565 49.681", "Si 4.069 1.315 49.676", "Si 1.602 7.620 48.042", "Ni 1.846 5.352 51.273", "Ni 1.801 1.547 52.890", "Ni 3.231 6.826 52.890", "Ni 3.276 2.932 51.273", "Si 1.002 3.167 51.273", "Si 3.466 4.553 52.890", "Si 4.075 1.312 52.890", "Si 1.611 7.626 51.273", "Ni 5.685 1.518 44.813", "Ni 5.644 5.409 46.457", "Ni 7.074 2.988 46.417", "Ni 7.122 6.789 44.824", "Si 4.860 7.024 44.820", "Si 7.315 0.715 46.432", "Si 0.219 5.170 46.430", "Si 5.453 3.804 44.816", "Ni 5.693 1.503 48.039", "Ni 5.645 5.404 49.633", "Ni 7.072 2.984 49.646", "Ni 7.124 6.794 48.051", "Si 4.840 7.035 48.040", "Si 7.311 0.716 49.681", "Si 0.220 5.164 49.676", "Si 5.452 3.770 48.042", "Ni 5.695 1.502 51.273", "Ni 5.651 5.397 52.890", "Ni 7.080 2.977 52.890", "Ni 7.125 6.782 51.273", "Si 4.851 7.017 51.273", "Si 7.315 0.703 52.890", "Si 0.225 5.162 52.890", "Si 5.460 3.776 51.273"], "doped": ["Si 3.556 3.858 7.815", "Si 3.904 5.784 9.099", "Si 5.825 1.931 10.459", "Si 5.785 3.855 11.820", "Si 0.011 0.004 13.182", "Si 0.012 1.928 14.543", "Si 1.936 5.776 15.906", "Si 1.934 0.001 17.268", "Si 3.557 0.009 7.813", "Si 3.905 1.933 9.099", "Si 5.824 5.781 10.459", "Si 5.786 0.005 11.820", "Si 0.011 3.853 13.181", "Si 0.012 5.777 14.543", "Si 1.936 1.926 15.905", "Si 1.934 3.850 17.268", "Si 7.407 3.858 7.812", "Si 0.055 5.782 9.099", "Si 1.975 1.931 10.459", "Si 1.936 3.855 11.820", "Si 3.860 0.004 13.181", "Si 3.861 1.928 14.543", "Si 5.786 5.776 15.905", "Si 5.784 0.000 17.268", "Si 7.406 0.008 7.815", "Si 0.055 1.934 9.099", "Si 1.975 5.781 10.460", "Si 1.936 0.006 11.820", "Si 3.860 3.853 13.182", "Si 3.861 5.778 14.543", "Si 5.786 1.926 15.906", "Si 5.784 3.850 17.268", "H 2.082 3.857 7.618", "H 4.118 3.859 6.441", "H 2.084 0.009 7.607", "H 4.127 0.008 6.441", "H 0.279 3.859 6.442", "H 5.935 3.858 7.604", "H 5.932 0.008 7.616", "H 0.270 0.008 6.441", "Si 3.858 3.848 18.630", "Si 3.856 5.772 19.992", "Si 5.781 1.920 21.355", "Si 5.779 3.846 22.716", "Si 0.005 -0.007 24.078", "Si 0.000 1.917 25.441", "Si 1.927 5.763 26.809", "Si 1.926 -0.003 28.162", "Si 3.852 3.837 29.525", "Si 3.858 -0.001 18.630", "Si 3.857 1.923 19.992", "Si 5.781 5.770 21.353", "Si 5.779 -0.006 22.717", "Si 0.004 3.843 24.079", "Si 0.005 5.767 25.441", "Si 1.927 1.916 26.796", "Si 1.924 3.831 28.167", "Si 3.846 -0.013 29.529", "Si 0.009 3.848 18.630", "Si 0.008 5.772 19.992", "Si 1.931 1.921 21.353", "Si 1.930 3.844 22.717", "Si 3.854 -0.007 24.079", "Si 3.855 1.918 25.440", "Si 5.777 5.766 26.797", "Si 5.774 7.682 28.168", "Si -0.003 3.836 29.529", "Si 0.009 -0.002 18.630", "Si 0.007 1.923 19.992", "Si 1.931 5.770 21.355", "Si 1.930 -0.004 22.716", "Si 3.855 3.843 24.078", "Si 3.849 5.767 25.441", "Si 5.776 1.914 26.809", "Si 5.776 3.846 28.162", "Si 0.003 -0.011 29.524", "Si 3.827 5.759 30.890", "Si 5.770 1.897 32.297", "Si 5.774 3.887 33.591", "Si 0.014 -0.005 34.966", "Si 7.341 1.895 36.375", "Si 3.868 1.914 30.889", "Si 5.775 5.765 32.202", "Si 5.760 7.624 33.632", "Si 7.667 3.820 34.999", "Si 0.263 5.774 36.353", "Ni 5.706 1.513 38.069", "Ni 5.636 5.415 40.024", "Co 7.076 2.994 39.971", "Ni 7.162 6.708 38.456", "Si 4.918 7.133 38.526", "Si 7.268 0.774 39.879", "Si 0.262 5.153 39.960", "Si 5.428 3.670 38.533", "Ni 5.695 1.498 41.621", "Ni 5.648 5.414 43.165", "Ni 7.078 2.986 43.224", "Ni 7.132 6.817 41.531", "Si 4.849 7.045 41.604", "Si 7.317 0.696 43.194", "Si 0.208 5.182 43.204", "Si 5.472 3.759 41.575", "Si 5.748 5.412 37.099", "Si 7.677 1.910 30.892", "Si 1.920 5.748 32.295", "Si 1.925 0.034 33.595", "Si 3.866 3.852 34.963", "Si 3.491 5.746 36.383", "Si 0.020 5.764 30.885", "Si 1.923 1.915 32.208", "Si 1.911 3.779 33.634", "Si 3.820 7.668 35.000", "Si 4.127 1.927 36.339", "Ni 1.858 5.345 38.082", "Ni 1.799 1.560 40.013", "Ni 3.217 6.852 39.972", "Ni 3.284 2.889 38.419", "Si 1.019 3.262 38.505", "Si 3.397 4.601 39.889", "Si 4.120 1.369 39.939", "Si 1.573 7.520 38.498", "Ni 1.853 5.354 41.623", "Ni 1.792 1.574 43.178", "Ni 3.229 6.840 43.222", "Ni 3.268 2.972 41.555", "Si 0.980 3.194 41.587", "Si 3.472 4.552 43.203", "Si 4.053 1.335 43.205", "Si 1.610 7.624 41.595", "Si 1.907 1.562 37.074", "Ni 1.835 5.371 44.807", "Ni 1.797 1.559 46.459", "Ni 3.225 6.840 46.416", "Ni 3.272 2.944 44.831", "Si 1.011 3.178 44.824", "Si 3.465 4.570 46.433", "Si 4.073 1.322 46.428", "Si 1.603 7.656 44.819", "Ni 1.843 5.354 48.041", "Ni 1.795 1.555 49.632", "Ni 3.223 6.834 49.647", "Ni 3.275 2.945 48.049", "Si 0.991 3.186 48.039", "Si 3.461 4.564 49.680", "Si 4.068 1.316 49.677", "Si 1.603 7.621 48.043", "Ni 1.846 5.352 51.273", "Ni 1.801 1.547 52.890", "Ni 3.231 6.826 52.890", "Ni 3.276 2.932 51.273", "Si 1.002 3.167 51.273", "Si 3.466 4.553 52.890", "Si 4.075 1.312 52.890", "Si 1.611 7.626 51.273", "Ni 5.685 1.517 44.804", "Ni 5.645 5.410 46.460", "Ni 7.071 2.990 46.416", "Ni 7.124 6.791 44.829", "Si 4.863 7.024 44.822", "Si 7.313 0.720 46.432", "Si 0.220 5.171 46.429", "Si 5.455 3.806 44.816", "Ni 5.693 1.504 48.044", "Ni 5.644 5.404 49.633", "Ni 7.073 2.985 49.647", "Ni 7.124 6.795 48.051", "Si 4.841 7.036 48.041", "Si 7.311 0.715 49.682", "Si 0.219 5.165 49.677", "Si 5.453 3.771 48.043", "Ni 5.695 1.502 51.273", "Ni 5.651 5.397 52.890", "Ni 7.080 2.977 52.890", "Ni 7.125 6.782 51.273", "Si 4.851 7.017 51.273", "Si 7.315 0.703 52.890", "Si 0.225 5.162 52.890", "Si 5.460 3.776 51.273"]}, "run_times": ["r²SCAN relaxation in our DFT code, 6 runs (178 to 356 atoms): 211 to 824 s each on 16 vCPUs (AMD EPYC, Intel Xeon).", "search of the dopant's sites with the learned potential PET-MAD (178 atoms): 686 s on 16 vCPUs (AMD EPYC).", "run in our DFT code that needed a larger machine, 10 runs (178 to 179 atoms): 529 to 1,187 s each on 16 vCPUs (AMD EPYC).", "r²SCAN relaxation in our DFT code, 12 runs (178 to 356 atoms): 218 to 700 s each on 32 vCPUs (AMD EPYC).", "r²SCAN single point in our DFT code, 20 runs (2 to 178 atoms): 3 to 712 s each on 16 vCPUs (AMD EPYC).", "run in our DFT code that needed a larger machine (179 atoms): 769 s on 32 vCPUs (AMD EPYC).", "r²SCAN single point in our DFT code (179 atoms): 760 s on 60 vCPUs (Intel Xeon).", "HSE06 single point in our DFT code, 4 runs (178 atoms): 707 to 892 s each on 60 vCPUs (Intel Xeon).", "HSE06 single point in our DFT code, 4 runs (178 atoms): 417 to 488 s each on 32 vCPUs (AMD EPYC).", "HSE06 single point in our DFT code, 3 runs (178 atoms): 3,245 to 4,059 s each on 60 vCPUs (Intel Xeon).", "HSE06 single point in our DFT code, 3 runs (178 atoms): 327 to 379 s each on 16 vCPUs (AMD EPYC).", "r²SCAN single point in our DFT code, 3 runs (356 atoms): 265 to 408 s each on 32 vCPUs (AMD EPYC).", "r²SCAN band edges of a bulk crystal in our DFT code, 2 runs (2 atoms): 5 s each on 16 vCPUs (AMD EPYC).", "HSE06 band edges of a bulk crystal in our DFT code (2 atoms): 7 s on 16 vCPUs (AMD EPYC)."]}